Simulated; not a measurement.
{"formula": "HoAu3", "space_group": "Pmmn", "property": "orbital make-up of the electronic states", "method": {"name": "r²SCAN, with Löwdin's projections of the states", "program": "our DFT code", "known_error": "In our tests on 61 crystals, our DFT code and VASP agreed within 0.05 eV on a centre and 1 point on a share nine times in ten, but another choice of orbitals often changes a share by 10 to 60% of itself, and typically moves a centre by 0.1 eV, or by 0.3 for an early metal's d and 0.7 for a metal's p."}, "notes": ["Our DFT code projects the states on free atoms' orbitals, made orthogonal by Löwdin's method, and our own script averages over energy, so counts and shares are approximate.", "A shell's centre is the mean energy of the middle 80% of its filled states, over all its element's atoms, and its marks are the means around their 10% and 90% points. Its count includes its share of the bonds, so a formally empty shell has one too.", "Energies are from the Fermi level, and states are counted down to −12 eV, or −17 for Ho 5d. A shell may have gaps between its marks, so its centre is a mean and needn't be a level. Weight in a distant band can pull a mark far out, and the centre too.", "Densities of states are of both spins, and are converged to about 5%, except beside narrow peaks and in dips. Those at the Fermi level are averaged over about 0.1 eV, so beside a steep edge they take in its tail.", "The d shell of Ho is wide enough to take in part of the neighbours' states, so its weight in the filled states and at the Fermi level can be too high.", "These states are calculated without spin–orbit coupling, which would split Au 5d.", "The remaining notes are on the crystal's structure and ground state.", "Ho is calculated as trivalent, with its 4f electrons held in the core, so their moment and levels are left out. Its PAW file is pslibrary's, regenerated with an added f projector that was set by agreement with VASP.", "The ground state's values with spin–orbit coupling are our DFT code's without it, plus the changes that VASP finds in r²SCAN, since our DFT code can't add it with our PAW files that hold 4f electrons in the core."], "caution": "Some of these results are doubtful; see the notes after them.", "values": {"filled_shells": {"Ho 5d": {"electrons_per_atom": 2.3, "centre_eV": -3.28, "lower_mark_eV": -6.4, "upper_mark_eV": -0.4}, "Au 5d": {"electrons_per_atom": 9.6, "centre_eV": -4.67, "lower_mark_eV": -6.1, "upper_mark_eV": -3.1}}, "states_at_the_fermi_level_per_eV_per_atom": 0.32, "mean_states_per_eV_per_atom_in_ranges_from_the_fermi_level": {"−1.5 to 0 eV": 0.34, "−0.3 to 0 eV": 0.37, "0 to 0.3 eV": 0.29, "0 to 1.5 eV": 0.34}, "shares_at_the_fermi_level_percent": {"Ho 5d": 43, "Au 5d": 13, "the rest": 43}, "states_at_the_fermi_level_per_eV_per_atom_of_its_element": {"Ho 5d": 0.55, "Au 5d": 0.055}}, "structure": {"origin_choice": 2, "cell": {"a": 4.994, "b": 6.124, "c": 5.097}, "sites": [["Ho", "2a", 0.25, 0.25, 0.1559], ["Au", "2b", 0.25, 0.75, 0.1655], ["Au", "4e", 0.25, -0.0066, 0.6613]], "relaxed_in": "r²SCAN", "starting_structure": "a measured one from the Crystallography Open Database"}, "ground_state": {"method": "r²SCAN", "program": "our DFT code", "energy_above_hull_meV_per_atom": 0, "magnetic_order_without_4f_moments": "none"}, "notes_on_the_results": {"notes": ["Within 1.5 eV of the Fermi level the density of states, per eV and atom and averaged over about 0.1 eV, is highest (0.42) at +0.75 eV. Within 1.5 eV of the Fermi level it is lowest (0.28) at +0.15 eV.", "The rest of the states lies in shells that aren't named, such as most elements' outer s, or in no orbital, as between the atoms. At the Fermi level it is so large that the named shells are a poor description. Most metals' empty p shells aren't projected on, so their neighbours' counts and shares take in part of that weight.", "The remaining notes are on the crystal's structure and ground state.", "Learned potentials relaxed some other structures of this formula and put them higher, and DFT didn't calculate them, so one may still be lower."]}, "run_times": {"this_property": ["Our DFT code, r²SCAN single point with density of states (8 atoms, 294 k-points, 1,859-point k-mesh for the density of states): 18 s on 16 vCPUs (AMD EPYC)."]}}